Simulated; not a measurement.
{"formula": "Li7N2I", "space_group": "R3m", "property": "electric field gradients and quadrupole couplings", "method": {"name": "r²SCAN", "program": "dft", "known_error": "In our tests on 74 crystals, 83 quadrupole couplings of various elements lay typically 10% from the measured ones, and within 25% four times in five, though small ones can be far off."}, "notes": ["The gradients are for atoms at rest. Vzz is the tensor's principal value of largest size. A coupling is the size of eQVzz/h, for the isotope's tabulated quadrupole moment Q (Stone, IAEA, INDC(NDS)-0833, 2021). A site's number counts its element's sites in the structure's order.", "Spin–orbit coupling is left out, which can move the gradients at and beside I. In our tests it moved some heavy elements' by next to nothing, and Bi's in Bi₂Se₃ by over half.", "The remaining notes are on the crystal's structure and ground state.", "The gap in r²SCAN is typically 20 to 30% too narrow, by our tests."], "caution": "Some of these results are doubtful; see the notes after them.", "values": {"sites": {"Li1": {"Vzz_1e21_V_per_m2": 0.21, "asymmetry": 0.0, "isotope": "7Li", "quadrupole_coupling_size_MHz": 0.202, "highest_NQR_line_MHz": 0.101}, "Li2": {"Vzz_1e21_V_per_m2": -0.103, "asymmetry": 0.0, "isotope": "7Li", "quadrupole_coupling_size_MHz": 0.099, "highest_NQR_line_MHz": 0.05}, "Li3": {"Vzz_1e21_V_per_m2": -0.73, "asymmetry": 0.15, "isotope": "7Li", "quadrupole_coupling_size_MHz": 0.707, "highest_NQR_line_MHz": 0.355}, "Li4": {"Vzz_1e21_V_per_m2": -0.53, "asymmetry": 0.27, "isotope": "7Li", "quadrupole_coupling_size_MHz": 0.517, "highest_NQR_line_MHz": 0.261}, "Li5": {"Vzz_1e21_V_per_m2": -0.5, "asymmetry": 0.28, "isotope": "7Li", "quadrupole_coupling_size_MHz": 0.484, "highest_NQR_line_MHz": 0.245}, "Li6": {"Vzz_1e21_V_per_m2": -0.72, "asymmetry": 0.07, "isotope": "7Li", "quadrupole_coupling_size_MHz": 0.693, "highest_NQR_line_MHz": 0.347}, "N1": {"Vzz_1e21_V_per_m2": -1.71, "asymmetry": 0.0, "isotope": "14N", "quadrupole_coupling_size_MHz": 0.847, "highest_NQR_line_MHz": 0.635}, "N2": {"Vzz_1e21_V_per_m2": -1.57, "asymmetry": 0.92, "isotope": "14N", "quadrupole_coupling_size_MHz": 0.778, "highest_NQR_line_MHz": 0.763}, "I1": {"Vzz_1e21_V_per_m2": 4.9, "asymmetry": 0.0, "Vzz_axis": "along c", "isotope": "127I", "quadrupole_coupling_size_MHz": 81.6, "highest_NQR_line_MHz": 24.5}, "I2": {"Vzz_1e21_V_per_m2": 8.45, "asymmetry": 0.0, "Vzz_axis": "along c (towards a neighbouring Li)", "isotope": "127I", "quadrupole_coupling_size_MHz": 141, "highest_NQR_line_MHz": 42.2}}}, "structure": {"cell": {"a": 7.303, "c": 17.877}, "sites": [["Li", "3a", 0, 0, 0], ["Li", "3a", 0, 0, 0.1153], ["Li", "9b", 0.1154, 0.8846, 0.4137], ["Li", "9b", 0.1416, 0.8584, 0.1784], ["Li", "9b", 0.1721, 0.8279, 0.7266], ["Li", "9b", 0.2128, 0.7872, 0.9629], ["N", "3a", 0, 0, 0.2277], ["N", "9b", 0.154, 0.846, 0.0646], ["I", "3a", 0, 0, 0.6015], ["I", "3a", 0, 0, 0.8413]], "relaxed_in": "r²SCAN", "starting_structure": "a calculated one from the Materials Project"}, "ground_state": {"method": "r²SCAN", "program": "dft", "energy_above_hull_meV_per_atom": 1, "magnetic_order": "none"}, "notes_on_the_results": {"notes": ["By Löwdin's projections, I1's p orbital along the axis of Vzz holds 1.84 electrons, and the two across it 1.86 each on average; I2's p orbital along the axis of Vzz holds 1.84 electrons, and the two across it 1.86 each on average. These counts move charge from anions to cations, so they compare only between sites with like neighbours, and to about 0.03 electron. In our tests an imbalance of under 0.2 electron followed the gradient poorly.", "Where the asymmetry is near 1, Vzz's sign and axis say little.", "The remaining notes are on the crystal's structure and ground state.", "The crystal's relaxation began in space group Cm with 20 atoms in the primitive cell, and ended within 0.03 Å of the higher symmetry of space group R3m."]}, "run_times": {"this_property": ["r²SCAN single point with electric field gradients (20 atoms, 5×5×5 k-mesh): 11 s on 16 vCPUs (Intel Xeon).", "r²SCAN single point (20 atoms, 5×5×5 k-mesh): 13 s on 16 vCPUs (Intel Xeon).", "Together these used 6.4 vCPU-minutes."]}}